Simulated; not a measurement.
{"property": "capture of carriers at a defect's level", "host": "hafnon, HfSiO₄", "formula": "HfSiO4", "space_group": "I4_1/amd", "defect": "Fe on a site of Hf", "symbol": "Fe_Hf", "level": "(+1/0)", "method": "Every value is calculated by DFT, and not measured, in our plane-wave PAW DFT code. Each is under its method's name: the screened hybrid HSE06; DD-r²SCAN, which is r²SCAN with a share of 1/ε∞ = 0.269 of unscreened exact exchange; the middle-range hybrid HISS; or plain r²SCAN, whose gap is too narrow. The cell has 180 sites, on r²SCAN's lattice, with one mean-value k-point and smooth cutoffs centred on 510 eV (HSE06 and HISS) and 540 eV (DD-r²SCAN and r²SCAN). Each charge's start came from a search of many sites, shapes and spins in r²SCAN and HSE06. HSE06 relaxed those starts. To find two states that a downhill path joins, one charge's structure is then given the other charge and relaxed. Each method relaxed both states at those spins, and followed each along the line through the minima, with closed shells kept unpolarised. Lower electronic states were searched for at both minima's structures, and not at the other points. The points take a looser SCF tolerance than the default, which moved a test's energy by under 0.2 meV. Where the carrier leaves its orbital on the defect, the difference of the two curves is extended as a straight line. Levels have Kumagai and Oba's correction (Phys. Rev. B 89, 195205), and count from that method's own band edges. The ions beyond the cell are added, as a second vibration that a point charge displaces, to the relaxation energies, Huang–Rhys factors, light, barriers and cross-sections. Cross-sections follow Alkauskas, Yan and Van de Walle (Phys. Rev. B 90, 075202), on each method's anharmonic curves. All take HSE06's electron–phonon coupling with the bands within 26 meV of the edge, uncorrected for the cell's charge, and a point charge's Sommerfeld factor at HSE06's harmonic mean mass. That analysis is by our own code. There is no spin–orbit coupling, dispersion term, vibrational entropy or narrowing of the gap by vibrations.", "lab_check": {"result": "This kind missed most of the marks that were set before it was compared with measurements. Only its levels passed. The figures are HSE06's, mostly for Si, Ge and GaN, and no gate oxide or silicon nitride was checked.", "levels": "Passed in HSE06 and DD-r²SCAN, and missed in the other two. 55 of 57 were found, and missed by 0.13 eV on average (10% of the gap), and by up to 0.67. DD-r²SCAN's missed by 0.13, HISS's by 0.18 and r²SCAN's by 0.28. Differences within a host missed by 0.14 eV, which is 90% of their mean size, though those over 0.2 eV had the right sign in 93% of pairs. The only three in oxides (Ga₂O₃ and ZnO) were all about 0.4 eV too shallow (34 to 71% of their depth). HSE06's gaps of GaN and AlN are 8% too narrow, and the other hybrids' 5 to 16% too wide. Oxides' gaps may be further off.", "relaxation_energies": "Missed. 20 were too large by 0.17 eV on average (53% of the measured mean), as an offset and not a factor, and the other hybrids' were larger still. In GaN about 0.07 eV of that comes from how the measured ones are defined. Changes within a host were good to 28%, and those over 0.1 eV had the right sign in 96% of pairs. Ten phonon energies were 37% too low, largely as they leave out the ions beyond the cell.", "light": "Missed. All 16 energies were too low, by 0.45 eV on average (17%; DD-r²SCAN's missed by 12% and HISS's by 11%) and by up to 1.3 in ZnO, though changes over 0.2 eV within a host all had the right sign. Ten widths in GaN were within 11% on average, but their order was unreliable.", "cross_sections": "Missed badly. 30 of 44 got a value. The 16 that release under three times their relaxation energy were off by a median factor of 10, and by up to 10⁵. The other 14 were off by a median factor of about 6,000, and by up to 10¹⁰ or more, nearly all too low, as were all 7 at attractive centres.", "barriers": "Missed. The cross-sections' own had a value for only 11, which missed by 0.02 eV on average, or as much as their size. Of the 16 classical barriers on the curves, 8 were under 0.1 eV, and the rest were 0.12 to 2.3 eV. So a high barrier or a small cross-section here doesn't show that the real capture is slow."}, "known_error": "A random sample, of 69 levels of 25 defects, was repeated in HSE06 in a cell about twice as large, at one k-point. In gaps over 2 eV the levels moved by 0.3% of the gap on average, the relaxation energies by 1.5% of their mean and the barriers by 5% of theirs. In narrower gaps those were 1.3%, 7% and 27%, the last mostly in a few cases. Cross-sections typically moved under twofold, but at worst by over 10⁵ (in Ge). By the later, fuller set of those repeats, about one in nine distances between the minima, and one in seven Huang–Rhys factors, moved by 10% or more. Searching 26 crossings in all coordinates changed their barriers by about 20% of their mean, and lowered 5 by over 0.1 eV. In a small cell, VASP's HSE06 repeated 172 sums of the two relaxation energies to 0.3% of their mean in the wider gaps, and to 0.5% in the narrower. In one more it ended in another electronic state, and was 55% higher. A barrier that rests on an extended curve is rough. Searching 47 defects again, with three times the random moves, found a state that was over 0.1 eV lower at 5 of their 154 stable charges (3%), all in oxides.", "definitions": "Q is the mass-weighted distance along the straight line from the higher charge's minimum (x = 0) to the lower's (x = 1). A charge's relaxation energy is its energy at the other's structure above its own minimum. Its phonon energy is from the cell's curvature along Q about that minimum, and its Huang–Rhys factor counts the phonons in its relaxation. A barrier on the curves is the least classical energy at which the two states meet, with the carrier at its band's edge. Tunnelling or a crossing off the line can make a real activation energy far lower, and a repulsive centre's field adds to it. Marcus's is (released − λ)²/4λ, for the mean relaxation energy λ, where the two are within twofold. A capture is inverted if it releases more than the final charge's relaxation energy. Light's energies are vertical ones, between the level and that band's edge. They're given where they lie in the gap and both charges keep the carrier on the defect, and don't show that it glows. A width is at half height, for a Gaussian. It takes one vibration along the line for all those in the cell, and so is narrower than they would give wherever soft and stiff ones both take part. A cross-section is for direct capture by many phonons alone, into one final structure, and is the coefficient over √(3kT/m), with the density-of-states mass. It leaves out capture through excited or hydrogen-like states, other vibrations, Auger capture and light, so a real one can be far larger. The carrier is taken to be in its band, though many oxides trap holes by themselves. A host's atom between the sites, with an empty site beside it, has sometimes just swung aside by about 1 Å, with its bonds whole. A small v is a vacancy.", "notes_with_values_in_HSE06_unless_they_name_another_method": ["Some of these results are doubtful; see the notes after them."], "band_gap_eV": {"HSE06": 7.24, "DD-r²SCAN": 8.59, "HISS": 8.21, "r²SCAN": 5.99}, "level_above_valence_band_eV": {"HSE06": 0.22, "DD-r²SCAN": 1.01, "HISS": 0.8}, "distance_between_the_minima_u½Å": {"HSE06": 2.84, "DD-r²SCAN": 3.12, "HISS": 3.22}, "longest_move_of_an_atom_Å": {"HSE06": 0.18, "DD-r²SCAN": 0.2, "HISS": 0.21}, "part_of_each_relaxation_energy_from_ions_beyond_the_cell_eV": 0.31, "states": [{"charge": 1, "net_spin_μB": 7, "structure_in_HSE06": "One Fe lies 0.32 Å from an 8-fold site of Hf, with 7 O at 1.89 to 2.31 Å.", "relaxation_is_a_rough_one_from_an_extended_curve_in": "HSE06, DD-r²SCAN and HISS", "relaxation_energy_eV": {"HSE06": 0.93, "DD-r²SCAN": 1.24, "HISS": 1.38}, "phonon_energy_meV": {"HSE06": 27, "DD-r²SCAN": 30, "HISS": 30}, "Huang_Rhys_factor": {"HSE06": 26.0, "DD-r²SCAN": 35.0, "HISS": 39.0}}, {"charge": 0, "net_spin_μB": 6, "structure_in_HSE06": "One Fe lies on an 8-fold site of Hf, with 7 O at 1.99 to 2.39 Å.", "relaxation_energy_eV": {"HSE06": 1.22, "DD-r²SCAN": 1.47, "HISS": 1.54}, "phonon_energy_meV": {"HSE06": 33, "DD-r²SCAN": 34, "HISS": 33}, "Huang_Rhys_factor": {"HSE06": 31.0, "DD-r²SCAN": 38.0, "HISS": 40.0}}], "electron_capture": {"reaction": "Fe_Hf(+1) + e⁻ → Fe_Hf(0)", "centre": "attractive", "energy_released_eV": {"HSE06": 7.02, "DD-r²SCAN": 7.57, "HISS": 7.41}, "barrier_rests_on_an_extended_curve_in": "HSE06, DD-r²SCAN and HISS", "barrier_on_the_curves_eV": {"HSE06": "over 2.5", "DD-r²SCAN": "over 2.5", "HISS": "over 2.5"}, "Marcus's_barrier_eV": {"HSE06": "over 2.5", "DD-r²SCAN": "over 2.5", "HISS": "over 2.5"}, "emitted_light_eV": {"HSE06": 5.8, "DD-r²SCAN": 6.11, "HISS": 5.87}, "its_width_at_0_K_eV": {"HSE06": 0.56, "DD-r²SCAN": 0.59, "HISS": 0.6}, "doubts_on_the_cross_section": "In HSE06 the capture releases over three times its relaxation energy, where one vibration gives far too little, and other routes usually take over. An attractive centre often captures much faster through its hydrogen-like states.", "direct_multiphonon_cross_section_at_300_K_cm²": {"HSE06": "under 1e-24", "DD-r²SCAN": "under 1e-24", "HISS": "under 1e-24"}, "in_HSE06": {"coupling_eV_per_u½Å": 0.012, "coupling_taken_at": "Fe_Hf(+1)", "Sommerfeld_factor_at_300_K": 23.0}}, "hole_capture": {"reaction": "Fe_Hf(0) + h⁺ → Fe_Hf(+1)", "centre": "neutral", "energy_released_eV": {"HSE06": 0.22, "DD-r²SCAN": 1.01, "HISS": 0.8}, "barrier_rests_on_an_extended_curve_in": "HSE06, DD-r²SCAN and HISS", "barrier_on_the_curves_eV": {"DD-r²SCAN": 0.01, "HISS": 0.07}, "Marcus's_barrier_eV": {"HSE06": 0.17, "DD-r²SCAN": 0.02, "HISS": 0.08}, "absorbed_light_that_frees_the_carrier_eV": {"HSE06": 1.44, "DD-r²SCAN": 2.48, "HISS": 2.34}, "doubts_on_the_cross_section": "A value over 1.2e-14 cm² passes what s-wave scattering allows at 300 K, so it only shows that the capture is very fast.", "direct_multiphonon_cross_section_at_300_K_cm²": {"HSE06": 6.8e-16, "DD-r²SCAN": 1.2e-13, "HISS": 1.5e-14}, "its_range_among_the_hybrids_in_decades": 2.2, "in_HSE06": {"coupling_eV_per_u½Å": 0.066, "coupling_taken_at": "Fe_Hf(+1)", "Sommerfeld_factor_at_300_K": 1.0, "coefficient_at_300_K_cm³_per_s": 4.2e-09, "cross_section_cm²": {"150 K": 9.3e-17, "450 K": 1.8e-15}, "its_activation_energy_near_300_K_eV": 0.07}}, "agreement_between_methods": {"the_level_lies": {"in the gap's lower half": "HSE06, DD-r²SCAN and HISS"}, "the_lower_barrier_on_the_curves_is": {"the hole's": "HSE06, DD-r²SCAN and HISS"}, "the_electron's_capture_is": {"inverted": "HSE06, DD-r²SCAN and HISS"}, "the_hole's_capture_is": {"not inverted": "HSE06, DD-r²SCAN and HISS"}, "range_of_λ_among_the_hybrids_as_percent_of_its_mean": 30}, "atoms_in_HSE06": {"orbital_that_takes_the_carrier": "By Löwdin's projections at x = 0.5 and one k-point, which can make like atoms differ, it has 55% on O7 (mostly p), and 5% on the half of the atoms that is furthest from the defect.", "bonds_and_near_distances_that_change_most_Å_from_+1_to_0": ["O7–Fe1 2.308 → 2.107", "O7–Hf1 2.386 → 2.242", "O6–Fe1 2.253 → 2.394", "Si1–O7 1.737 → 1.635", "O1–Fe1 1.894 → 1.990", "O8–Hf2 2.350 → 2.266"], "columns": "atom | place at x = 0, in Å from the defect's middle | move to x = 1, in Å | moments at x = 0 and 1, in μB | Bader charges likewise", "nearest_atoms": ["Fe1 | 0.00 0.00 0.00 | -0.01 -0.18 -0.04 | 4.28 4.30 | 2.02 2.04", "O1 | -0.01 1.88 -0.24 | 0.00 -0.08 0.00 | 0.14 0.10 | -1.48 -1.51", "O2 | 1.98 -0.28 0.57 | 0.02 0.01 -0.01 | 0.10 0.08 | -1.51 -1.52", "O3 | -1.98 -0.32 0.60 | -0.04 0.03 -0.02 | 0.12 0.09 | -1.50 -1.52", "O4 | 1.19 -0.24 -1.76 | 0.01 -0.01 -0.03 | 0.11 0.10 | -1.50 -1.51", "O5 | -1.23 -0.24 -1.75 | -0.01 -0.01 -0.03 | 0.10 0.10 | -1.50 -1.51", "O6 | -0.02 0.91 2.06 | 0.00 -0.01 0.03 | 0.11 0.11 | -1.52 -1.51", "O7 | -0.02 -2.30 -0.21 | -0.01 0.01 0.06 | 0.80 0.10 | -0.94 -1.51", "Si1 | -0.02 -3.62 -1.34 | 0.00 0.15 0.06 | 0.02 0.01 | 3.29 3.30", "Hf1 | -0.03 -3.69 1.72 | 0.00 0.07 -0.08 | 0.00 0.00 | 2.84 2.84", "O8 | -2.05 -3.52 1.21 | -0.05 -0.04 0.05 | 0.03 0.00 | -1.52 -1.54", "Hf2 | -3.33 -3.55 3.18 | 0.01 0.00 -0.01 | 0.00 0.00 | 2.85 2.85"]}, "curves_in_HSE06": {"columns": "x | Q in u½Å | the cell's energy in eV above its own minimum, of Fe_Hf(+1) | of Fe_Hf(0). Brackets mark a point that the curve leaves out, as one charge's electrons are changing their state there or before it, and a dash one that wasn't obtained.", "points": ["-1.84 | -5.22 | 2.595 | –", "-1.35 | -3.84 | 1.399 | –", "-0.89 | -2.54 | 0.605 | –", "-0.47 | -1.33 | 0.164 | (1.593)", "0.00 | 0.00 | 0.000 | 0.918", "0.25 | 0.71 | 0.041 | 0.536", "0.50 | 1.42 | 0.146 | 0.246", "0.75 | 2.13 | (0.256) | 0.063", "1.00 | 2.84 | (0.316) | 0.000", "1.37 | 3.91 | (0.483) | 0.152", "1.74 | 4.94 | – | 0.616", "2.10 | 5.95 | – | 1.418", "2.46 | 6.98 | – | 2.621"]}, "host_crystal": {"primitive_cell_Å": ["3.2906 3.2906 2.9854", "-3.2906 -3.2906 2.9854", "3.2906 -3.2906 -2.9854"], "supercell_matrix": [[3, 1, 1], [-1, 0, 2], [-2, -3, -2]], "nearest_image_Å": 13.7, "means_over_directions_in_r²SCAN": {"optical_permittivity": 3.72, "static_permittivity": 11.6, "mean_longitudinal_optical_phonon_meV": 95}, "masses_of_one_band_and_valley_in_HSE06": {"electron": {"density_of_states": 6.1, "harmonic_mean": 2.6}, "hole": {"density_of_states": 3.6, "harmonic_mean": 2.3}}}, "notes_on_the_results": {"notes_with_values_in_HSE06_unless_they_name_another_method": ["This Fe_Hf(+1) lies 0.14 eV above the lowest that was found at that charge, and so is metastable. The level between the two charges' lowest states is at 0.36 eV from the valence band's edge.", "In the search for starts Fe_Hf(0) had another spin within 0.1 eV, so its spin is undecided.", "In r²SCAN a carrier spread over the cell on relaxing, so there are no values."]}, "run_times": ["HSE06 relaxation and search for lower electronic states in our DFT code, 4 runs (180 atoms): 47 to 65 s each on one H100.", "HSE06 in our DFT code: both charges' relaxations, the points of both curves, and the searches for lower electronic states (180 atoms): 368 s on one H100.", "HSE06 relaxation of the perfect supercell, and band edges in the primitive cell, in our DFT code (180 atoms): 23 s on one H200.", "HSE06 electron–phonon couplings with the band edges in our DFT code (180 atoms): 351 s on one H100.", "DD-r²SCAN in our DFT code: both charges' relaxations, the points of both curves, and the searches for lower electronic states (180 atoms): 510 s on one H100.", "DD-r²SCAN relaxation of the perfect supercell, and band edges in the primitive cell, in our DFT code (180 atoms): 21 s on one H200.", "HISS in our DFT code: both charges' relaxations, the points of both curves, and the searches for lower electronic states (180 atoms): 477 s on one H100.", "HISS relaxation of the perfect supercell, and band edges in the primitive cell, in our DFT code (180 atoms): 57 s on one H200.", "r²SCAN in our DFT code: both charges' relaxations, the points of both curves, and the searches for lower electronic states (180 atoms): 1,444 s on 32 vCPUs (AMD EPYC 9755).", "r²SCAN relaxation of the perfect supercell, and band edges in the primitive cell, in our DFT code (180 atoms): 29 s on 32 vCPUs (AMD EPYC)."]}